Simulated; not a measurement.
{"formula": "ZrAuZn4", "space_group": "P6/mmm", "property": "optical response and colour of a metal", "method": {"name": "r²SCAN", "program": "dft", "known_error": "In our tests on 21 metals, its reflectance near 633 nm missed the measured one by 4 percentage points in the median, but by 19 to 28 in copper, TiN and AuAl₂, and in an earlier test by 38 in VN."}, "notes": ["The spectrum is that of independent particles, without local fields or spin–orbit coupling. The free electrons' damping isn't calculated, but taken as 0.1 eV. The transitions between bands are smeared by 0.1 eV, and their lifetimes, which would smooth peaks and dips, are left out.", "A reflectance is a flat surface's at normal incidence, and the colour is that of its mirror reflection in daylight. They and ε are means over polarisations. The film is free-standing and has that mean ε, and the sunlight is AM1.5G. The sphere is far smaller than the wavelength, and a value for a range is a mean over photon energy. The dip is the lowest clear local minimum from 390 to 750 nm, and its place is only rough.", "The lowest plasmon is taken as the first energy at which ε₁ rises through zero with an ε₂ under 2, or under 5 if that zero is sharp. The strongest peak of energy loss can lie far higher. Over 8 eV ε₁ often grazes zero, so the plasmon can be many eV wide, and another zero could have counted. Its energy hasn't been tested against measurement."], "structure": {"cell": {"a": 4.291, "c": 6.012}, "sites": [["Zr", "1a", 0, 0, 0], ["Au", "1b", 0, 0, 0.5], ["Zn", "4h", "1/3", "2/3", 0.2559]], "relaxed_in": "r²SCAN", "starting_structure": "a calculated one from the Alexandria database"}, "values": {"unscreened_plasma_energy_of_free_electrons_eV": 5.37, "least_unscreened_plasma_energy_over_polarisations_eV": 4.75, "polarisation_of_plasmon_and_onset": "along c", "lowest_plasmon_eV": 14.47, "interband_onset_eV": null, "reflectance_percent": {"450 nm": 40, "550 nm": 52, "633 nm": 55, "650 nm": 55}, "permittivity_at_633_nm": {"ε1": -2.5, "ε2": 17}, "dip_in_reflectance": {"wavelength_nm": 440, "reflectance_percent": 39}, "interband_ε2": {"0.5 eV": 38, "0.75 eV": 33, "1 eV": 28, "1.25 eV": 24, "1.5 eV": 19, "2 eV": 16, "3 eV": 11, "5 eV": 12}, "plasmonic_quality_−ε1/ε2_at_633_nm": 0.15, "colour_CIELAB": {"L*": 77, "a*": -1, "b*": 10, "C*": 10}, "sunlight_absorbed_by_an_opaque_piece_percent": 42, "daylight_through_a_10_nm_film_percent": 31, "width_of_hyperbolic_range_eV": 0.0, "absorption_of_a_small_sphere_in_water_um2_per_um3": {"400 to 700 nm": 17, "700 to 1350 nm": 6.2}, "mean_interband_ε2_from_800_to_2500_nm": 28}, "ground_state": {"method": "r²SCAN", "program": "dft", "energy_above_hull_meV_per_atom": 13, "magnetic_order": "none"}, "notes_on_the_results": {"notes": ["The free electrons' plasma energy is 5.37 eV (4.8 across c and 6.4 along c). The plasmon is given for light polarised along c, where the crystal conducts best. That polarisation's ε₁ first rises through zero at 3.62 eV, but with an ε₂ of 6.0 that is too damped to count as a plasmon. The lowest zero that is sharp, or has little loss, is the plasmon at 14.47 eV.", "Up to 8 eV, the mean ε₂ of the transitions between bands has a local peak of 18 at 4.2 eV. For light polarised along c, the ε₂ of the transitions between bands is already over 1 at 0.3 eV, the lowest energy that is looked at, so no onset is given. A clear window, in which it stays under 1 just above the plasmon, is looked for only where the plasmon lies under 5 eV.", "At 633 nm, by axis, ε is 0.74 + 17i across c and −8.9 + 15i along c. Depending on the polarisation, it reflects 51% across c and 63% along c, a contrast of 13 points by the unrounded values.", "Between 0.5 and 5 eV, a small sphere of it in water absorbs with its most prominent peak at 3.52 eV, where its cross-section for each volume is 31 μm² per μm³ and ε is −1.4 + 6.4i for the polarisation that absorbs most. By 5 eV that cross-section has risen further, to 45. The sphere's plasmon needs ε₁ near −3.5 and a small ε₂.", "From 1.60 eV to 3.62 eV, ε₁ is negative for one polarisation and positive for another, and that is the widest of several such stretches. But to count as hyperbolic it has to be larger in size than ε₂ in both, and no such range is 0.05 eV wide. Within that stretch it comes nearest at 2.72 eV, where ε is 6.3 + 9.0i across c and −4.8 + 6.8i along c."]}, "run_times": {"this_property": ["r²SCAN single point with independent-particle optics (6 atoms, 700 k-points, 35 empty bands, k·p interpolation between the k-points): 5.8 min on 4 vCPUs (AMD EPYC)."]}}